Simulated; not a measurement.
{"formula": "Li2SeI6", "space_group": "R-3", "property": "effective masses", "method": {"name": "r²SCAN+rVV10 without spin–orbit coupling or phonons, as the bare bands' conductivity masses, averaged over each edge's carriers at 300 K", "program": "The DFT code and BoltzTraP2 26.3.1", "known_error": "In our tests against HSE06 with spin–orbit coupling, r²SCAN's mean masses were 8% off for the electrons of 12 semiconductors and 13% off for the holes of nine, which were mostly too light."}, "notes": ["A carrier's mass is the harmonic mean over directions.", "The distance to the next band is the least at one k-point, among the states within 0.1 eV of the edge.", "Spin–orbit coupling on its heavy atoms can change the masses markedly.", "Coordinates of k are in the reciprocal axes of the conventional cell.", "The remaining notes are on the crystal's structure and ground state.", "The gap of a halide in r²SCAN+rVV10 is typically 25 to 35% too narrow, by our tests.", "With spin–orbit coupling a gap in r²SCAN+rVV10 is usually too narrow, so it needn't be nearer the real one than the gap without."], "caution": "Some of these results are doubtful; see the notes after them.", "structure": {"cell": {"a": 7.159, "c": 20.012}, "sites": [["Li", "6c", 0, 0, 0.3314], ["Se", "3a", 0, 0, 0], ["I", "18f", 0.0072, 0.3239, 0.0827]], "relaxed_in": "r²SCAN+rVV10", "starting_structure": "a calculated one, made by putting other elements into a structure from the Materials Project or the Crystallography Open Database and relaxing it with the learned potential PET-OMat"}, "values": {"electron_mass_mₑ": 1.8, "electron_masses_by_direction_mₑ": {"in the ab plane": 1.9, "along c": 1.6}, "electron_density_of_states_mass_mₑ": 4.3, "effective_density_of_conduction_states_at_300_K_per_cm3": 2.2e+20, "conduction_bottom_at": "near k = (0.15, 0.13, 0.28)", "distance_to_the_next_conduction_band_eV": 0.0, "hole_mass_mₑ": 1.4, "hole_masses_by_direction_mₑ": {"in the ab plane": 1.2, "along c": 2.1}, "hole_density_of_states_mass_mₑ": 5.2, "effective_density_of_valence_states_at_300_K_per_cm3": 3e+20, "valence_top_at": "near k = (0.15, 0.13, 0.28)", "distance_to_the_next_valence_band_eV": 0.01}, "ground_state": {"method": "r²SCAN+rVV10", "program": "dft", "energy_above_hull_meV_per_atom": 15, "magnetic_order": "none"}, "notes_on_the_results": {"notes": ["With spin–orbit coupling the conduction bottom is at Γ, so the electrons' masses may differ from these."]}, "run_times": {"this_property": ["r²SCAN+rVV10 single point with band energies, 2 runs (9 atoms, 50 k-points): 11 s (bands at 2 k-points) and 16 s (bands at 36 k-points) on 4 vCPUs (Intel Xeon).", "r²SCAN+rVV10 single point with band energies, 5 runs (9 atoms, 50 k-points): from 16 s (bands at 250 k-points) to 26 s (bands at 320 k-points) on 16 vCPUs (Intel Xeon), summing to 1.7 min.", "BoltzTraP2, band interpolation and Boltzmann transport (9 atoms, 9 bands, 759 irreducible k-points): 22 s on 4 vCPUs (Intel Xeon).", "Together these used 31 vCPU-minutes."]}}